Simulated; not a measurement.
{"formula": "Ga2GeS", "space_group": "I-42d", "property": "spin–orbit splittings at the band edges", "method": {"name": "r²SCAN with spin–orbit coupling", "program": "dft", "known_error": "In our tests on 11 semiconductors with no atom heavier than tellurium, r²SCAN's split-off energies were typically 5% under the measured ones (in Carrier and Wei, arXiv:cond-mat/0403409), while its gaps are usually too narrow, and its spin splittings have had only one test against measurement (Sakano et al., arXiv:1205.3005)."}, "notes": ["The bands, and so the gap, were made self-consistent with spin–orbit coupling, with no atom moved.", "Coordinates of k are in the reciprocal axes of the conventional cell.", "The remaining notes are on the crystal's structure and ground state.", "The gap in r²SCAN is typically 20 to 30% too narrow, by our tests."], "values": {"r²SCAN_gap_without_the_coupling_eV": 1.18, "r²SCAN_gap_with_the_coupling_eV": 1.16, "valence_top_at": "near k = (0.04, 0, 0)", "conduction_bottom_at": "Γ", "valence_split_off_energy_eV": 0.15, "valence_spin_splitting_meV": 29, "valence_spin_splitting_coefficient_α_eV_Å": 0.28, "conduction_spin_splitting_meV": 0, "conduction_spin_splitting_coefficient_α_eV_Å": "under 0.05"}, "structure": {"cell": {"a": 5.581, "c": 11.332}, "sites": [["Ga", "8d", 0.2439, 0.25, 0.125], ["Ge", "4a", 0, 0, 0], ["S", "4b", 0, 0, 0.5]], "relaxed_in": "r²SCAN", "starting_structure": "a calculated one from the Alexandria database"}, "ground_state": {"method": "r²SCAN", "program": "dft", "energy_above_hull_meV_per_atom": 11, "magnetic_order": "none"}, "notes_on_the_results": {"notes": ["Without the coupling, the valence edge at Γ has three levels within 100 meV. With it, the second pair of levels there lies 71 meV lower than the first, and the third 198 meV lower. That fits one threefold level which the crystal field has split, with a split-off energy of 145 meV, though the levels' orbitals weren't examined.", "Without the coupling, the conduction edge isn't a threefold level that lies clear of the other bands, so it gets no split-off energy.", "Spins at the valence edge: the band's two branches lie 29 meV apart. The edge lies 0.047 Å⁻¹ from Γ, where time reversal makes them meet, and 5.6 meV higher than the band there. Near Γ they part by 2αk, with a linear coefficient α of 0.28 eV Å across [0 0 1] and next to nothing along it. The spins turn the opposite way to k as k goes round the point, in Dresselhaus's pattern. Their component along any one axis makes up at most 50% of their squared length, with each direction of k weighted by its splitting squared.", "Spins at the conduction edge: the band's two branches lie within 1 meV of each other. Near Γ they have no splitting that is linear in k, or one with a coefficient under 0.05 eV Å."]}, "run_times": {"this_property": ["r²SCAN+SOC single point with band energies (8 atoms, 75 k-points, with a search for the band edges): 41 s on 16 vCPUs (AMD EPYC)."]}}